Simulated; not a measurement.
{"formula": "Cu2Al2Te3Se", "space_group": "C2", "property": "point defect", "of": {"defect": "Mg on Al's site"}, "method": {"name": "r²SCAN+rVV10 supercell at one k-point, searched from several starting structures in PBEsol, corrected for its size, and set against HSE06's band edges", "program": "VASP 6.6.1, with our DFT code for the band edges and the permittivity, and pydefect 0.10.1 for the correction", "known_error": "Twenty-four acceptors' levels were 0.26 eV from measured ones on average, and mostly too deep; formation energies were 0.5 eV off for Schottky and Frenkel pairs, nearly all in halides, and a like calculation of neutral oxygen vacancies was 0.8 eV off."}, "notes": ["Charges from +1 to −1 were calculated, in a supercell of 48 atoms whose images lie 11.0 Å apart. There, at one mean-value k-point, away from Γ, VASP relaxed seven defect structures with PBEsol, and then, with r²SCAN+rVV10, the best at each charge that the defect held. A relaxation stops, often at its first step in the second functional, once it is predicted to gain under 4 meV more in the first or 8 meV in the second, and that gain is counted. One that runs out of steps may have up to 50 meV left. The size correction (after Kumagai and Oba) uses a static permittivity of 9.7 to 10.1 by axis.", "Only the nearest neighbours are listed, so longer bonds may be left out.", "The remaining notes are on the crystal's structure and ground state.", "r²SCAN+rVV10 puts Cu's and Ag's filled d levels too high, so such a compound's gap is typically 0.6 to 1.1 eV too narrow, and can close."], "structure": {"cell": {"a": 13.076, "b": 5.901, "c": 5.909, "beta": 116.39}, "sites": [["Cu", "4c", 0.1195, 0, 0.8569], ["Al", "4c", 0.1204, 0.474, 0.3827], ["Te", "2a", 0, 0.7421, 0], ["Te", "4c", 0.2498, 0.7359, 0.7594], ["Se", "2b", 0, 0.236, 0.5]], "relaxed_in": "r²SCAN+rVV10", "starting_structure": "a calculated one from the Open Quantum Materials Database"}, "values": {"host_band_gap_eV": 2.05, "stable_charges": [0, -1], "transition_levels": [{"charges": "0/-1", "above_valence_band_eV": 0.06, "below_conduction_band_eV": 1.99, "kind": "shallow acceptor"}], "formation_energy_with_fermi_level_at_valence_band_top_eV": {"0": 1.19, "-1": 1.25}, "formation_energy_with_fermi_level_in_mid_gap_eV": 0.23, "growth_for_these_energies": {"favours_the_defect": "most", "chemical_potentials_from_elements_at_0_K_eV": {"Mg": -2.26, "Al": -1.32}, "in_equilibrium_with": ["the phases into which the crystal would decompose, in its place", "solid CuAlSe₂ from the Materials Project", "solid CuAlTe₂ from the Materials Project", "solid Cu₅Te₄ from our own calculations", "solid Cu₇Te₄ from OQMD", "solid MgAl₂Se₄ (structure by analogy)"]}}, "ground_state": {"method": "r²SCAN+rVV10", "program": "our DFT code", "energy_above_hull_meV_per_atom": 13, "magnetic_order": "none"}, "notes_on_the_results": {"notes": ["Aligned by the mean electrostatic potential, HSE06's valence-band top lies 0.53 eV below r²SCAN+rVV10's, and its conduction-band bottom 0.10 eV above r²SCAN+rVV10's, whose gap is 1.42 eV with the supercell's settings. These values leave out spin–orbit coupling, which narrows the ground state's gap by 0.10 eV. Unless it is said below, a deep level stays put while those edges move, so its depth changes by that edge's shift.", "The level (0/−1) is shallow: no deeper state of its hole was found by a search that began in PBEsol, and a hydrogen-like model with a calculated band mass of 0.43 free-electron masses binds it by roughly 0.06 eV.", "At a charge of −1, it has 1 Se at 2.53 Å and 3 Te at 2.73 Å, where Al had 1 Se at 2.43 Å and 3 Te at 2.62 Å.", "These energies put the crystal 13 meV per atom above its competing phases of other formulas, which is within the functional's error, so it is taken as level with them, which narrows the chemical potentials' range or fixes them.", "With the Fermi level less than 0.80 eV below the conduction-band bottom its energy is below zero, so it would form until it had pushed the Fermi level back."]}, "run_times": {"this_property": ["Our DFT code, r²SCAN single point, 2 runs (8 atoms): 12 s (48 k-points) and 21 s (200 k-points) on 4 vCPUs (AMD EPYC).", "Our DFT code, r²SCAN single point with band energies, 3 runs (8 atoms): from 11 s (48 k-points, bands at 20 k-points) to 24 s (48 k-points, bands at 106 k-points) on 4 vCPUs (AMD EPYC), summing to 57 s.", "Our DFT code, HSE06 single point with band energies (8 atoms, 75 k-points, bands at 3 k-points): 2.0 min on 16 vCPUs (AMD EPYC).", "Our DFT code, r²SCAN DFPT Γ-point phonons, permittivity and Born charges with their ground state (8 atoms, 128 k-points, further k-points of its own for the field's response): 1.7 min on 16 vCPUs (AMD EPYC).", "pydefect, finite-size charge corrections, 6 runs: 2 to 3 s each on 4 vCPUs, summing to 14 s.", "Its runs, timed or not, include those on the perfect crystal, and any on an element, but not those behind its hull of competing phases."]}}